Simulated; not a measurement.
{"formula": "Sr6YMn(BO3)6", "space_group": "P-1", "property": "surface energy and band edges", "of": {"face": "(1 -1 2)", "termination": "half a plane of O, with O at 0.27 Å beneath it as cut"}, "method": {"name": "r²SCAN+U (U = 1.7 eV on Mn) on a slab", "program": "dft"}, "notes": ["The cut leaves half of one plane on each side, and a face that ends in a whole plane can have very different values.", "The cut breaks 15.3 Sr–O (2.52 to 2.84 Å), 1.5 B–O (1.40 Å), 1.5 Mn–O (2.20 Å) and 1.5 Y–O (2.27 Å) bonds per nm², for the two new faces together.", "In the slab, the orbitals that have a U started from the crystal's own filling. The free atoms were slightly shaken. The outer ions' other fillings weren't searched, and one may lie lower.", "The slab is bare and stoichiometric. A learned potential (PET-OMat) chose its cut and starting positions, from which r²SCAN+U relaxed it.", "The remaining notes are on the crystal's structure and ground state.", "In our tests on oxides, the gap in r²SCAN with a U missed measured ones by 0.5 eV on average, and was about as often too wide as too narrow.", "r²SCAN+U can choose the wrong magnetic order, or give one to a crystal that really has none.", "With a U, an order of the d orbitals can distort a crystal far more than it really does."], "caution": "Some of these results are doubtful; see the notes after them.", "structure": {"cell": {"a": 7.629, "b": 7.636, "c": 7.786, "alpha": 104.65, "beta": 105.67, "gamma": 105.36}, "sites": [["Sr", "2i", 0.1648, 0.2639, 0.6536], ["Sr", "2i", 0.2703, 0.6494, 0.1625], ["Sr", "2i", 0.3487, 0.8311, 0.7356], ["Y", "1a", 0, 0, 0], ["Mn", "1h", 0.5, 0.5, 0.5], ["B", "2i", 0.0518, 0.3743, 0.2978], ["B", "2i", 0.2968, 0.0498, 0.3782], ["B", "2i", 0.3793, 0.2985, 0.0398], ["O", "2i", 0.008, 0.819, 0.7219], ["O", "2i", 0.0679, 0.5523, 0.8009], ["O", "2i", 0.183, 0.2779, 0.985], ["O", "2i", 0.2015, 0.9302, 0.4528], ["O", "2i", 0.2345, 0.5003, 0.4315], ["O", "2i", 0.2786, 0.9899, 0.1892], ["O", "2i", 0.4284, 0.2346, 0.4993], ["O", "2i", 0.442, 0.1862, 0.9215], ["O", "2i", 0.4926, 0.5627, 0.7892]], "relaxed_in": "r²SCAN+U (U = 1.7 eV on Mn)", "starting_structure": "a calculated one from the Materials Cloud three-dimensional crystals database, as copied in the data set Massive Atomic Diversity", "slab": {"atoms": 128, "thickness_A": 12.1, "surface_cell": {"a": 9.26, "b": 14.49, "gamma": 76.6}}}, "values": {"surface_energy_J_per_m2": null, "ionisation_energy_eV": null, "electron_affinity_eV": null}, "ground_state": {"method": "r²SCAN+U", "program": "dft", "energy_above_hull_meV_per_atom": 0, "magnetic_order": "ferromagnetic", "kind_of_order_is_decided_in_this_method": false}, "notes_on_the_results": {"notes": ["The slab, or the cell that it's set against, may not have kept the crystal's state of spins and orbitals. So its figures are unreliable, and none is given as a value.", "The remaining notes are on the crystal's structure and ground state.", "The crystal's relaxation began in space group R-3 with 32 atoms in the primitive cell, and didn't keep that symmetry.", "The magnetic order is undecided, since the lowest states are too close to rank with confidence. The spins lie 7.6 Å or more apart and hardly couple, so they would be paramagnetic at all but the lowest temperatures.", "The gap depends on the order: in r²SCAN+U and on the same k-points, another state, with opposed spins and no net moment, has a gap that is 0.07 eV wider."], "on_the_method": {"known_error": "None applies, since it gives no value."}}, "run_times": {"this_property": ["The learned potential PET-OMat, first guess at the structure, which DFT may not use (32 atoms): 12 s on 4 vCPUs (AMD EPYC).", "The learned potential PET-OMat, screening and relaxations of candidate slabs, 6 runs: from 10 s (at most 96 atoms) to 15 min (at most 96 atoms, 13 faces) on 16 vCPUs (AMD EPYC), summing to 42 min.", "r²SCAN+U relaxation in a fixed cell, 8 runs (spin-polarised): from 55 s (32 atoms, 30 k-points, 7 steps) to 11 min (224 atoms, 3 k-points, cell with vacuum, 7 steps) on 16 vCPUs (AMD EPYC), summing to 33 min.", "r²SCAN+U relaxation in a fixed cell (256 atoms, 6 k-points, spin-polarised, cell with vacuum, 9 steps): 17 min on 32 vCPUs (AMD EPYC).", "r²SCAN+U single point, 10 runs (spin-polarised): from 15 s (32 atoms, 30 k-points) to 19 min (256 atoms, 8 k-points, cell with vacuum) on 16 vCPUs (AMD EPYC), summing to 42 min.", "r²SCAN+U single point with band energies, 3 runs (spin-polarised): from 17 s (32 atoms, 3×3×3 k-mesh, bands at 1 k-point) to 27 min (256 atoms, 8 k-points, bands at 11 k-points, cell with vacuum) on 16 vCPUs (AMD EPYC), summing to 40 min.", "HSE06 single point with band energies (32 atoms, 3×3×3 k-mesh, bands at 1 k-point, spin-polarised): 85 s on 16 vCPUs (AMD EPYC).", "HSE06 single point (160 atoms, 3 k-points, spin-polarised, cell with vacuum): 7.0 h on 32 vCPUs (Intel Xeon).", "Together these used 274 vCPU-hours.", "These runs were for 3 cuts of its faces together."]}}